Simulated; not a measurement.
{"formula": "CaGe4O9", "space_group": "C2", "property": "point defect", "of": {"defect": "Ge vacancy", "site": ["Ge", "4c", 0.2249, 0.286, 0.3173]}, "method": {"name": "HSE06 supercell at one k-point, with the atoms held where r²SCAN left them after a search in PBEsol, and corrected for its size", "program": "VASP 6.6.1, with our DFT code for the band gap and the permittivities, and pydefect 0.10.1 for the correction", "known_error": "This sort of defect wasn't checked systematically, but donors' levels deeper than 0.1 eV were 0.3 eV from measured ones on average, and anion vacancies' 0.5 eV."}, "notes": ["At a charge of −2 or above, the vacancy's holes can bond the anions around it in many ways. So further starting structures brought those anions together, or moved one towards the empty site. The most promising new structures, if any, were also relaxed in r²SCAN, and count where it finds them clearly lower. A still lower one isn't ruled out.", "Only the nearest neighbours are listed, so longer bonds may be left out.", "The remaining notes are on the crystal's structure and ground state.", "The gap in r²SCAN is typically 20 to 30% too narrow, by our tests."], "caution": "Some of these results are doubtful; see the notes after them.", "structure": {"cell": {"a": 7.208, "b": 11.119, "c": 4.715, "beta": 116.13}, "sites": [["Ca", "2a", 0, 0, 0], ["Ge", "2a", 0, 0.6865, 0], ["Ge", "2b", 0, 0.5105, 0.5], ["Ge", "4c", 0.2249, 0.286, 0.3173], ["O", "2a", 0, 0.2295, 0], ["O", "4c", 0.1051, 0.8168, 0.8467], ["O", "4c", 0.1441, 0.5718, 0.8755], ["O", "4c", 0.2017, 0.4211, 0.4918], ["O", "4c", 0.2218, 0.6731, 0.4023]], "relaxed_in": "r²SCAN", "starting_structure": "a calculated one from the Open Quantum Materials Database"}, "values": {"host_band_gap_eV": 5.17, "stable_charges": [4, 3, 2, 0, -1, -2, -4], "further_charges_may_be_stable": true, "transition_levels": [{"charges": "+4/+3", "above_valence_band_eV": 0.46, "below_conduction_band_eV": 4.7}, {"charges": "+3/+2", "above_valence_band_eV": 1.14, "below_conduction_band_eV": 4.03}, {"charges": "+2/0", "above_valence_band_eV": 2.32, "below_conduction_band_eV": 2.84}, {"charges": "0/-1", "above_valence_band_eV": 2.91, "below_conduction_band_eV": 2.25}, {"charges": "-1/-2", "above_valence_band_eV": 3.04, "below_conduction_band_eV": 2.13}, {"charges": "-2/-4", "above_valence_band_eV": 3.23, "below_conduction_band_eV": 1.93}]}, "ground_state": {"method": "r²SCAN", "program": "our DFT code", "energy_above_hull_meV_per_atom": 27, "magnetic_order": "none"}, "notes_on_the_results": {"notes": ["Charges from +4 to −4 were calculated, in a supercell of 70 atoms whose images lie 10.1 Å apart. There, at one mean-value k-point, away from Γ, VASP relaxed 78 defect structures with PBEsol, and then, with r²SCAN, the best at each charge that the defect held. A relaxation stops, often at its first step in the second functional, once it is predicted to gain under 4 meV more in the first or 8 meV in the second, and that gain is counted. One that runs out of steps may have up to 50 meV left. The size correction (after Kumagai and Oba) uses a static permittivity of 11.2 to 12.0 by axis. Of three sites it is on the one that is lowest at a charge of −4, by 0.09 and 0.38 eV in PBEsol. Its other charges were started only there, and on another site its levels may differ.", "VASP then ran HSE06 on nine of the defect's structures and on the perfect cell, with the atoms held. Those are the states that were stable in r²SCAN or might become so, and the hybrid hasn't tested any other charge. The valence-band top is the perfect cell's highest level, moved by r²SCAN's step from its k-point to the true top, and the gap of 5.2 eV is HSE06's by our DFT code.", "As the Fermi level rises through the gap, the defect's charge goes from +4 to +3, then +2, then 0, then −1, then −2, then −4. (+4/+3) lies 0.46 eV above the valence-band top and 4.70 eV below the conduction-band bottom. (+3/+2) lies 1.14 eV above the valence-band top and 4.03 eV below the conduction-band bottom. (+2/0) lies 2.32 eV above the valence-band top and 2.84 eV below the conduction-band bottom. It takes more than one electron at once (negative U), and there the charge +1 lies 0.39 eV higher. (0/−1) lies 2.91 eV above the valence-band top and 2.25 eV below the conduction-band bottom. (−1/−2) lies 3.04 eV above the valence-band top and 2.13 eV below the conduction-band bottom. (−2/−4) lies 3.23 eV above the valence-band top and 1.93 eV below the conduction-band bottom. It takes more than one electron at once (negative U), and there the charge −3 lies 0.11 eV higher.", "Counting from the valence-band top, the study from r²SCAN's energies, in the same gap, has (+4/+3) at 0.95 eV; (+3/+2) at 1.42 eV; (+2/0) at 2.21 eV; (0/−1) at 2.84 eV; (−1/−2) at 2.95 eV; (−2/−3) at 3.17 eV; (−3/−4) at 3.20 eV.", "At a charge of −4, its 4 nearest O (at first 1.74 to 1.77 Å away) move about 0.15 Å outwards. At a charge of −2, one O atom nearby moves 1.1 Å, and then has 1 O at 1.48 Å, while one other O atom moves 0.6 Å. At a charge of −1, with one unpaired electron and 69% of the atoms' spin on one O, one O atom nearby moves 1.7 Å, and then has 1 O at 1.36 Å. At a charge of 0, one O atom nearby moves 2.0 Å, into the empty site, and then has 2 O at 1.41 to 1.52 Å. At a charge of +2, one O atom nearby moves 1.7 Å, into the empty site, and then has 2 O at 1.40 to 1.50 Å, while one other O atom moves 1.3 Å, and 4 atoms have between them formed 3 O–O bonds of 1.40 to 1.50 Å.", "At a charge of +4, HSE06 leaves a force of 1.7 eV/Å, net of any in the perfect cell, on an atom, so that state might gain up to some tenths of an eV by relaxing.", "The study in r²SCAN has these doubts, which the hybrid hasn't tested. With the Fermi level at the conduction-band bottom, Ca on Ge's site and a distant vacancy of Ca together cost 0.6 eV less, so there this vacancy may turn into such a pair.", "The charge −1 is stable by only 0.06 eV, which is within this method's error, so it may not be stable at all. In the study in r²SCAN, the last hole at a charge of +4 is bound hardly more deeply, if at all, than one that traps itself in the perfect crystal, which gains 1.00 eV with its self-interaction avoided. So it may belong or pass to the host, and that charge may not be stable. HSE06 often makes so wide a gap too narrow, by a few tenths of an eV or, in the widest, by over 2 eV, so levels may lie further from one edge or both than is given, and one just inside the true gap may be missed."]}, "run_times": {"this_property": ["Our DFT code, r²SCAN single point (14 atoms, 60 k-points): 13 s on 4 vCPUs (AMD EPYC).", "Our DFT code, HSE06 single point with band energies (14 atoms, 36 k-points, bands at 3 k-points): 48 s on 16 vCPUs (AMD EPYC).", "Our DFT code, r²SCAN single point with band energies (14 atoms, 105 k-points, bands at 4 k-points): 20 s on 4 vCPUs (AMD EPYC).", "Our DFT code, r²SCAN DFPT Γ-point phonons, permittivity and Born charges with their ground state (14 atoms, 60 k-points, further k-points of its own for the field's response): 36 s on 16 vCPUs (AMD EPYC).", "pydefect, finite-size charge corrections, 80 runs: 2 to 4 s each on 4 vCPUs, summing to 3.5 min.", "Its runs, timed or not, include those on the perfect crystal, and the semilocal search for the defect's structures."]}}